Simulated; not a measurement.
{"material": "Co(0001) on LaAlO₃(10−14) (rhombohedral perovskite structure)", "family": "metal films on oxides and halides", "design": {"metal": "Co(0001)", "substrate": "LaAlO3(10-14)"}, "interface": "Co(0001) on LaAlO₃(10−14) (rhombohedral perovskite structure)", "metal_structure": "hcp", "model": "A clean film on a clean face, at 0 K. It is strained to a common cell with at least six of its atoms to a layer, and never to a smaller one or a multiple of that, even where the two lattices match, so it usually meets the face at many different sites. The work of adhesion is the work to part them, or twice the metal's surface energy if that is less. The contact angle follows from it by the Young–Dupré equation.", "method": "r²SCAN+rVV10 with PAW at 450 eV, in the DFT code. The learned potential PET-MAD searched for the face's reconstruction and the film's placing, and DFT relaxed the lowest that it found, with the ceramic's lower half held and the film's outer layers rigid. There is no dipole correction. Each material's crystal and surface energy, and an insulator's band edges, were calculated once beforehand, and aren't among this design's timed runs.", "check_against_measurements": {"summary": "The work of adhesion was compared with published wetting, mostly read at second hand (Harding 1970, Ogino 1973, Li 1992, Gladkikh 2015, and others). Nearly all is of liquid drops, whose works were divided by 0.78, the median ratio of the liquids' measured tensions to the calculated surface energies. On 46 pairs, changes were 0.73 J/m² off, against 0.84 for predicting none, but changes of substrate alone were no better than predicting none, and Fe, Co and Ni on silica came out about 1 J/m² too low. So the least change is supported only for a change of metal. A single contact angle, fitted to all pairs, does better, at 0.60. Pairs that reacted in the laboratory were left out, though some are allowed here, such as Ti on MgO. The angle was not scored, and the height and the barrier are unchecked. Three pairs that were found later, on Y₂O₃ and BaTiO₃, were missed by 0.4 to 0.6 J/m², and leave those figures nearly as they are. Only 16 of the listed crystals were compared, so the rest are unchecked, as are films of Sb, Bi and compounds.", "properties": {"work of adhesion": {"bar": "missed, with an error in a change of 0.73 J/m² where at most 0.45 was allowed, and 73% of signs right where 80% were needed", "least_change_taken_as_resolved": "0.8 J/m²"}}, "failed": {"a work of adhesion's change between two substrates": "an error in a change of 0.68 J/m², against a bar of 0.45 and 0.60 for predicting no change"}}, "warnings": ["The pair was screened for reactions by a potential with no spin, which can miss this metal's."], "work_of_adhesion_J_per_m2": 1.42, "work_to_part_J_per_m2": 1.42, "work_to_part_before_sides_relax_J_per_m2": 1.83, "work_to_part_by_PET_MAD_J_per_m2": 1.5, "given_back_as_sides_relax_J_per_m2": {"film": 0.08, "ceramic": 0.33}, "contact_angle_degrees": 116, "metal_surface_energy_J_per_m2": 2.55, "ceramic_surface_energy_mean_of_both_faces_J_per_m2": 1.85, "first_layer_above_highest_ceramic_atom_angstrom": 1.63, "first_layer_to_nearest_ceramic_atom": {"Co–O": {"least_angstrom": 1.99, "mean_angstrom": 2.4, "film_atoms": 22, "film_atoms_near_the_least": 13, "near_means_within_angstrom": 0.35}, "Co–La": {"least_angstrom": 3.05, "mean_angstrom": 3.37, "film_atoms": 22, "film_atoms_near_the_least": 15, "near_means_within_angstrom": 0.35}, "Co–Al": {"least_angstrom": 2.85, "mean_angstrom": 3.45, "film_atoms": 22, "film_atoms_near_the_least": 6, "near_means_within_angstrom": 0.35}}, "in_the_top_angstrom_of_a_cell_of_the_bare_face": "4 O and 2 La", "area_angstrom2": 121.5, "film_principal_strains": [0.0575, -0.0074], "angle_as_laid_between_film_shortest_in_plane_bond_and_face_shortest_repeat_degrees": 8.0, "k_mesh": [3, 2, 1], "electron_barrier_with_HSE06_edges_eV": 1.49, "ceramic_HSE06_gap_on_its_mesh_eV": 5.29, "barrier_range_over_the_middle_atoms_eV": 0.26, "barrier_definition": "The bulk's HSE06 conduction edge, lined up on the electrostatic potential at the slab's middle atoms, less the slab's r²SCAN+rVV10 Fermi level. The range is the span of those atoms' line-ups. That span is between single sites of a thin, relaxed slab, and isn't the mean's error. In 173 test designs the innermost atoms alone moved the mean by at most about 0.25 eV.", "bulk_HSE06_and_r2SCAN_edges_seconds_on_16_CPUs": 36, "crystals": ["LaAlO₃ is indexed in R-3c, with a = 5.353 Å, c = 13.077 Å, as DFT relaxed it. It started from the Crystallography Open Database's entry 1521190, which PET-MAD relaxed first."], "structure_relaxed_by_PET_MAD": {"cell_angstrom": [[-9.266, 0.0, 0.0], [0.011, -13.109, 0.0], [0.0, 0.0, 28.529]], "elements": ["O", "O", "O", "O", "O", "O", "La", "La", "La", "Al", "Al", "Al", "Al", "Al", "Al", "La", "La", "La", "O", "O", "O", "O", "O", "O", "O", "O", "O", "O", "O", "O", "O", "O", "O", "O", "O", "O", "La", "La", "La", "La", "La", "La", "Al", "Al", "Al", "Al", "Al", "Al", "O", "O", "O", "O", "O", "O", "O", "O", "O", "O", "O", "O", "O", "O", "O", "O", "O", "O", "La", "La", "La", "La", "La", "La", "Al", "Al", "Al", "Al", "Al", "Al", "O", "O", "O", "O", "O", "O", "O", "O", "O", "O", "O", "O", "O", "O", "O", "O", "O", "O", "La", "La", "La", "Al", "Al", "Al", "La", "La", "La", "Al", "Al", "Al", "O", "O", "O", "O", "O", "O", "O", "O", "O", "O", "O", "O", "Co", "Co", "Co", "Co", "Co", "Co", "Co", "Co", "Co", "Co", "Co", "Co", "Co", "Co", "Co", "Co", "Co", "Co", "Co", "Co", "Co", "Co", "Co", "Co", "Co", "Co", "Co", "Co", "Co", "Co", "Co", "Co", "Co", "Co", "Co", "Co", "Co", "Co", "Co", "Co", "Co", "Co", "Co", "Co", "Co", "Co", "Co", "Co", "Co", "Co", "Co", "Co", "Co", "Co", "Co", "Co", "Co", "Co", "Co", "Co", "Co", "Co", "Co", "Co", "Co", "Co", "Co", "Co", "Co", "Co", "Co", "Co", "Co", "Co", "Co", "Co", "Co", "Co", "Co", "Co", "Co", "Co", "Co", "Co", "Co", "Co", "Co", "Co"], "positions_angstrom": [[-8.274, -7.912, 5.5], [-5.181, -12.282, 5.5], [-2.1, -3.542, 5.5], [-0.94, -11.727, 5.5], [-7.125, -2.988, 5.5], [-4.033, -7.357, 5.5], [0.005, -9.826, 6.442], [-6.18, -1.087, 6.442], [-3.088, -5.456, 6.442], [-0.106, -12.923, 6.59], [-6.291, -4.184, 6.59], [-3.198, -8.553, 6.59], [-6.032, -11.097, 6.59], [-2.95, -2.358, 6.59], [-9.124, -6.727, 6.59], [-6.166, -7.653, 6.442], [-3.074, -12.022, 6.442], [-9.259, -3.283, 6.442], [-1.509, -7.679, 6.476], [-7.683, -12.048, 6.476], [-4.602, -3.309, 6.476], [-4.646, -9.794, 6.476], [-1.564, -1.055, 6.476], [-7.738, -5.425, 6.476], [-7.026, -9.774, 7.612], [-3.945, -1.035, 7.612], [-0.852, -5.405, 7.612], [-5.375, -5.561, 7.612], [-2.282, -9.931, 7.612], [-8.467, -1.192, 7.612], [-8.512, -7.495, 8.087], [-5.419, -11.865, 8.087], [-2.338, -3.126, 8.087], [-0.627, -12.09, 8.087], [-6.812, -3.35, 8.087], [-3.719, -7.72, 8.087], [-4.611, -9.821, 9.212], [-1.53, -1.082, 9.212], [-7.704, -5.452, 9.212], [-7.697, -12.007, 9.212], [-4.616, -3.268, 9.212], [-1.523, -7.638, 9.212], [-7.697, -8.734, 9.183], [-4.604, -13.104, 9.183], [-1.523, -4.365, 9.183], [-1.524, -10.909, 9.183], [-7.71, -2.17, 9.183], [-4.617, -6.54, 9.183], [-6.096, -7.725, 9.175], [-3.004, -12.094, 9.175], [-9.189, -3.355, 9.175], [-0.04, -9.735, 9.175], [-6.226, -0.996, 9.175], [-3.133, -5.365, 9.175], [-5.511, -5.448, 10.459], [-2.418, -9.818, 10.459], [-8.604, -1.079, 10.459], [-6.965, -9.94, 10.459], [-3.884, -1.201, 10.459], [-0.791, -5.57, 10.459], [-8.339, -7.633, 10.608], [-5.246, -12.002, 10.608], [-2.165, -3.263, 10.608], [-0.699, -11.88, 10.608], [-6.884, -3.141, 10.608], [-3.792, -7.511, 10.608], [-9.226, -9.814, 11.825], [-6.147, -1.079, 11.828], [-3.066, -5.447, 11.841], [-6.144, -7.628, 11.845], [-3.052, -12.0, 11.827], [-9.246, -3.26, 11.83], [-9.229, -13.103, 11.865], [-6.154, -4.36, 11.868], [-3.063, -8.73, 11.859], [-6.141, -10.903, 11.87], [-3.06, -2.165, 11.866], [-9.241, -6.533, 11.858], [-1.452, -7.729, 11.882], [-7.622, -12.089, 11.888], [-4.54, -3.359, 11.89], [-4.671, -9.719, 11.864], [-1.579, -0.989, 11.87], [-7.766, -5.347, 11.868], [-6.989, -9.782, 13.108], [-3.921, -1.023, 13.059], [-0.864, -5.408, 13.06], [-5.408, -5.577, 13.097], [-2.311, -9.945, 13.06], [-8.462, -1.206, 13.058], [-0.611, -12.095, 13.417], [-6.797, -3.341, 13.395], [-3.727, -7.708, 13.413], [-8.462, -7.477, 13.378], [-5.38, -11.846, 13.409], [-2.309, -3.118, 13.412], [-4.563, -9.797, 14.557], [-1.497, -1.066, 14.558], [-7.707, -5.415, 14.537], [-7.683, -8.764, 14.475], [-4.555, -0.026, 14.472], [-1.484, -4.416, 14.497], [-7.651, -12.032, 14.546], [-4.578, -3.246, 14.548], [-1.501, -7.636, 14.522], [-1.527, -10.852, 14.466], [-7.715, -2.137, 14.47], [-4.652, -6.486, 14.53], [-6.095, -7.713, 14.506], [-3.006, -12.03, 14.469], [-9.193, -3.344, 14.439], [-9.287, -9.739, 14.347], [-6.169, -1.015, 14.393], [-3.13, -5.375, 14.424], [-5.548, -5.289, 15.774], [-2.268, -9.674, 15.692], [-8.537, -1.013, 15.662], [-7.14, -9.914, 15.839], [-3.773, -1.178, 15.686], [-0.691, -5.671, 15.656], [-11.919, -7.374, 17.329], [-9.164, -6.694, 17.122], [-6.702, -6.184, 17.248], [-13.495, -5.602, 17.206], [-12.613, -9.766, 17.257], [-10.239, -9.205, 17.207], [-7.62, -8.544, 17.178], [-14.258, -7.973, 17.278], [-10.888, -11.596, 17.273], [-8.387, -10.932, 17.214], [-5.861, -10.346, 17.198], [-11.885, -13.958, 17.248], [-9.225, -13.297, 17.202], [-6.67, -12.714, 17.342], [-13.53, -12.11, 17.263], [-12.55, -16.364, 17.334], [-10.147, -15.75, 17.303], [-7.559, -15.053, 17.145], [-14.229, -14.544, 17.213], [-10.866, -18.091, 17.203], [-8.382, -17.446, 17.35], [-5.961, -16.9, 17.149], [-12.939, -8.365, 19.143], [-10.338, -7.714, 19.082], [-7.865, -7.148, 19.028], [-14.559, -6.538, 19.154], [-13.774, -10.717, 19.095], [-11.203, -10.128, 19.171], [-8.722, -9.495, 19.095], [-6.193, -8.921, 19.137], [-12.062, -12.502, 19.123], [-9.496, -11.887, 19.063], [-6.996, -11.29, 19.152], [-12.908, -14.916, 19.173], [-10.383, -14.251, 19.096], [-7.836, -13.682, 19.157], [-14.544, -13.114, 19.141], [-13.783, -17.266, 19.128], [-11.17, -16.688, 19.132], [-8.641, -16.003, 19.134], [-6.192, -15.499, 19.01], [-12.073, -5.902, 19.091], [-9.531, -5.365, 19.158], [-6.985, -17.872, 19.146], [-11.781, -7.363, 21.025], [-9.254, -6.767, 21.025], [-6.727, -6.171, 21.025], [-13.467, -5.575, 21.025], [-12.621, -9.746, 21.025], [-10.094, -9.15, 21.025], [-7.568, -8.554, 21.025], [-14.307, -7.958, 21.025], [-10.935, -11.534, 21.025], [-8.408, -10.938, 21.025], [-5.881, -10.342, 21.025], [-11.775, -13.917, 21.025], [-9.248, -13.321, 21.025], [-6.722, -12.725, 21.025], [-13.461, -12.129, 21.025], [-12.615, -16.3, 21.025], [-10.089, -15.704, 21.025], [-7.562, -15.109, 21.025], [-14.302, -14.513, 21.025], [-10.929, -18.088, 21.025], [-8.402, -17.492, 21.025], [-5.876, -16.896, 21.025], [-12.903, -8.356, 23.029], [-10.376, -7.76, 23.029], [-7.85, -7.164, 23.029], [-14.589, -6.568, 23.029], [-13.743, -10.739, 23.029], [-11.217, -10.143, 23.029], [-8.69, -9.547, 23.029], [-6.163, -8.952, 23.029], [-12.057, -12.527, 23.029], [-9.53, -11.931, 23.029], [-7.004, -11.335, 23.029], [-12.897, -14.91, 23.029], [-10.371, -14.314, 23.029], [-7.844, -13.718, 23.029], [-14.584, -13.122, 23.029], [-13.738, -17.293, 23.029], [-11.211, -16.698, 23.029], [-8.684, -16.102, 23.029], [-6.158, -15.506, 23.029], [-12.063, -5.972, 23.029], [-9.536, -5.376, 23.029], [-6.998, -17.889, 23.029]]}, "structure_relaxed_by_DFT": {"cell_angstrom": [[-9.266, 0.0, 0.0], [0.011, -13.109, 0.0], [0.0, 0.0, 28.529]], "elements": ["O", "O", "O", "O", "O", "O", "La", "La", "La", "Al", "Al", "Al", "Al", "Al", "Al", "La", "La", "La", "O", "O", "O", "O", "O", "O", "O", "O", "O", "O", "O", "O", "O", "O", "O", "O", "O", "O", "La", "La", "La", "La", "La", "La", "Al", "Al", "Al", "Al", "Al", "Al", "O", "O", "O", "O", "O", "O", "O", "O", "O", "O", "O", "O", "O", "O", "O", "O", "O", "O", "La", "La", "La", "La", "La", "La", "Al", "Al", "Al", "Al", "Al", "Al", "O", "O", "O", "O", "O", "O", "O", "O", "O", "O", "O", "O", "O", "O", "O", "O", "O", "O", "La", "La", "La", "Al", "Al", "Al", "La", "La", "La", "Al", "Al", "Al", "O", "O", "O", "O", "O", "O", "O", "O", "O", "O", "O", "O", "Co", "Co", "Co", "Co", "Co", "Co", "Co", "Co", "Co", "Co", "Co", "Co", "Co", "Co", "Co", "Co", "Co", "Co", "Co", "Co", "Co", "Co", "Co", "Co", "Co", "Co", "Co", "Co", "Co", "Co", "Co", "Co", "Co", "Co", "Co", "Co", "Co", "Co", "Co", "Co", "Co", "Co", "Co", "Co", "Co", "Co", "Co", "Co", "Co", "Co", "Co", "Co", "Co", "Co", "Co", "Co", "Co", "Co", "Co", "Co", "Co", "Co", "Co", "Co", "Co", "Co", "Co", "Co", "Co", "Co", "Co", "Co", "Co", "Co", "Co", "Co", "Co", "Co", "Co", "Co", "Co", "Co", "Co", "Co", "Co", "Co", "Co", "Co"], "positions_angstrom": [[-8.274, -7.912, 5.5], [-5.181, -12.282, 5.5], [-2.1, -3.542, 5.5], [-0.94, -11.727, 5.5], [-7.125, -2.988, 5.5], [-4.033, -7.357, 5.5], [0.005, -9.826, 6.442], [-6.18, -1.087, 6.442], [-3.088, -5.456, 6.442], [-0.106, -12.923, 6.59], [-6.291, -4.184, 6.59], [-3.198, -8.553, 6.59], [-6.032, -11.097, 6.59], [-2.95, -2.358, 6.59], [-9.124, -6.727, 6.59], [-6.166, -7.653, 6.442], [-3.074, -12.022, 6.442], [-9.259, -3.283, 6.442], [-1.509, -7.679, 6.476], [-7.683, -12.048, 6.476], [-4.602, -3.309, 6.476], [-4.646, -9.794, 6.476], [-1.564, -1.055, 6.476], [-7.738, -5.425, 6.476], [-7.026, -9.774, 7.612], [-3.945, -1.035, 7.612], [-0.852, -5.405, 7.612], [-5.375, -5.561, 7.612], [-2.282, -9.931, 7.612], [-8.467, -1.192, 7.612], [-8.512, -7.495, 8.087], [-5.419, -11.865, 8.087], [-2.338, -3.126, 8.087], [-0.627, -12.09, 8.087], [-6.812, -3.35, 8.087], [-3.719, -7.72, 8.087], [-4.611, -9.821, 9.212], [-1.53, -1.082, 9.212], [-7.704, -5.452, 9.212], [-7.697, -12.007, 9.212], [-4.616, -3.268, 9.212], [-1.523, -7.638, 9.212], [-7.697, -8.734, 9.183], [-4.604, -13.104, 9.183], [-1.523, -4.365, 9.183], [-1.524, -10.909, 9.183], [-7.71, -2.17, 9.183], [-4.617, -6.54, 9.183], [-6.096, -7.725, 9.175], [-3.004, -12.094, 9.175], [-9.189, -3.355, 9.175], [-0.04, -9.735, 9.175], [-6.226, -0.996, 9.175], [-3.133, -5.365, 9.175], [-5.511, -5.448, 10.459], [-2.418, -9.818, 10.459], [-8.604, -1.079, 10.459], [-6.965, -9.94, 10.459], [-3.884, -1.201, 10.459], [-0.791, -5.57, 10.459], [-8.339, -7.633, 10.608], [-5.246, -12.002, 10.608], [-2.165, -3.263, 10.608], [-0.699, -11.88, 10.608], [-6.884, -3.141, 10.608], [-3.792, -7.511, 10.608], [-9.228, -9.817, 11.842], [-6.151, -1.078, 11.848], [-3.06, -5.445, 11.852], [-6.142, -7.63, 11.848], [-3.058, -12.009, 11.846], [-9.242, -3.263, 11.847], [-9.226, -13.098, 11.873], [-6.152, -4.357, 11.873], [-3.059, -8.728, 11.874], [-6.142, -10.904, 11.877], [-3.059, -2.169, 11.871], [-9.238, -6.536, 11.873], [-1.444, -7.734, 11.878], [-7.618, -12.089, 11.879], [-4.538, -3.359, 11.872], [-4.669, -9.717, 11.854], [-1.582, -0.983, 11.858], [-7.764, -5.346, 11.858], [-7.002, -9.752, 13.053], [-3.938, -1.017, 13.029], [-0.857, -5.392, 13.039], [-5.378, -5.584, 13.042], [-2.308, -9.949, 13.058], [-8.449, -1.216, 13.027], [-0.608, -12.093, 13.411], [-6.796, -3.339, 13.408], [-3.706, -7.715, 13.427], [-8.469, -7.467, 13.405], [-5.384, -11.839, 13.429], [-2.306, -3.119, 13.406], [-4.588, -9.8, 14.577], [-1.492, -1.074, 14.572], [-7.701, -5.418, 14.568], [-7.648, -8.785, 14.45], [-4.529, -0.078, 14.47], [-1.457, -4.438, 14.477], [-7.654, -12.01, 14.597], [-4.578, -3.266, 14.566], [-1.507, -7.643, 14.584], [-1.546, -10.848, 14.441], [-7.734, -2.092, 14.461], [-4.669, -6.452, 14.483], [-6.072, -7.703, 14.487], [-3.013, -12.057, 14.461], [-9.198, -3.313, 14.465], [-9.279, -9.742, 14.365], [-6.166, -1.011, 14.414], [-3.107, -5.384, 14.421], [-5.536, -5.288, 15.683], [-2.237, -9.798, 15.757], [-8.543, -0.947, 15.634], [-7.011, -9.904, 15.737], [-3.728, -1.26, 15.663], [-0.64, -5.622, 15.651], [-11.92, -7.255, 17.508], [-9.266, -6.763, 17.304], [-6.715, -6.098, 17.41], [-13.546, -5.531, 17.291], [-12.643, -9.649, 17.398], [-10.193, -9.051, 17.344], [-7.601, -8.517, 17.317], [-14.317, -7.925, 17.455], [-10.938, -11.494, 17.345], [-8.41, -10.852, 17.398], [-5.939, -10.354, 17.353], [-11.85, -13.846, 17.397], [-9.302, -13.274, 17.327], [-6.649, -12.722, 17.523], [-13.496, -12.016, 17.443], [-12.562, -16.294, 17.44], [-10.146, -15.667, 17.457], [-7.612, -15.067, 17.303], [-14.276, -14.432, 17.304], [-10.956, -18.051, 17.299], [-8.471, -17.407, 17.474], [-5.958, -16.852, 17.34], [-12.923, -8.232, 19.365], [-10.396, -7.608, 19.295], [-7.854, -7.018, 19.278], [-14.582, -6.423, 19.31], [-13.769, -10.572, 19.313], [-11.219, -10.008, 19.308], [-8.721, -9.384, 19.267], [-6.202, -8.818, 19.292], [-12.048, -12.373, 19.307], [-9.54, -11.782, 19.276], [-7.024, -11.2, 19.327], [-12.92, -14.78, 19.31], [-10.41, -14.167, 19.292], [-7.889, -13.574, 19.306], [-14.55, -12.989, 19.349], [-13.785, -17.153, 19.273], [-11.209, -16.572, 19.333], [-8.678, -15.939, 19.322], [-6.173, -15.339, 19.246], [-12.092, -5.79, 19.325], [-9.554, -5.247, 19.307], [-7.024, -17.749, 19.313], [-11.81, -7.355, 21.319], [-9.283, -6.76, 21.319], [-6.757, -6.164, 21.319], [-13.496, -5.568, 21.319], [-12.65, -9.739, 21.319], [-10.124, -9.143, 21.319], [-7.597, -8.547, 21.319], [-14.337, -7.951, 21.319], [-10.964, -11.526, 21.319], [-8.437, -10.93, 21.319], [-5.911, -10.335, 21.319], [-11.804, -13.91, 21.319], [-9.278, -13.314, 21.319], [-6.751, -12.718, 21.319], [-13.491, -12.122, 21.319], [-12.645, -16.293, 21.319], [-10.118, -15.697, 21.319], [-7.592, -15.101, 21.319], [-14.331, -14.506, 21.319], [-10.959, -18.081, 21.319], [-8.432, -17.485, 21.319], [-5.905, -16.889, 21.319], [-12.932, -8.348, 23.323], [-10.406, -7.753, 23.323], [-7.879, -7.157, 23.323], [-14.619, -6.561, 23.323], [-13.773, -10.732, 23.323], [-11.246, -10.136, 23.323], [-8.72, -9.54, 23.323], [-6.193, -8.944, 23.323], [-12.086, -12.52, 23.323], [-9.56, -11.924, 23.323], [-7.033, -11.328, 23.323], [-12.927, -14.903, 23.323], [-10.4, -14.307, 23.323], [-7.874, -13.711, 23.323], [-14.613, -13.115, 23.323], [-13.767, -17.286, 23.323], [-11.241, -16.69, 23.323], [-8.714, -16.094, 23.323], [-6.187, -15.499, 23.323], [-12.092, -5.965, 23.323], [-9.565, -5.369, 23.323], [-7.028, -17.882, 23.323]]}, "run_times": ["search of a film's placings with PET-MAD (208 atoms): 352 s on 16 vCPUs (AMD EPYC).", "r²SCAN+rVV10 relaxation of a slab (208 atoms): 1,978 s on 60 vCPUs (AMD EPYC).", "r²SCAN+rVV10 relaxation of a slab, 4 runs (88 to 120 atoms): 65 to 2,521 s each on 16 vCPUs (AMD EPYC).", "r²SCAN+rVV10 levels of a slab (208 atoms): 221 s on 60 vCPUs (AMD EPYC)."]}